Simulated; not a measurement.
{"formula": "Hf2Rh2Al", "space_group": "Immm", "property": "electric field gradients and quadrupole couplings", "method": {"name": "r²SCAN", "program": "dft", "known_error": "In our tests on 74 crystals, 83 quadrupole couplings of various elements lay typically 10% from the measured ones, and within 25% four times in five, though small ones can be far off."}, "notes": ["The gradients are for atoms at rest. Vzz is the tensor's principal value of largest size. A coupling is the size of eQVzz/h, for the isotope's tabulated quadrupole moment Q (Stone, IAEA, INDC(NDS)-0833, 2021).", "Spin–orbit coupling is left out, which can move the gradients at and beside Hf. In our tests it moved some heavy elements' by next to nothing, and Bi's in Bi₂Se₃ by over half."], "caution": "Some of these results are doubtful; see the notes after them.", "structure": {"cell": {"a": 4.143, "b": 5.509, "c": 7.642}, "sites": [["Hf", "4i", 0, 0, 0.3005], ["Rh", "4g", 0, 0.2614, 0], ["Al", "2b", 0, 0.5, 0.5]], "relaxed_in": "r²SCAN", "starting_structure": "a calculated one from the Alexandria database"}, "values": {"sites": {"Hf": {"Vzz_1e21_V_per_m2": -6.67, "asymmetry": 0.12, "isotope": "177Hf", "quadrupole_coupling_size_MHz": 543, "highest_NQR_line_MHz": 116}, "Rh": {"Vzz_1e21_V_per_m2": 10.9, "asymmetry": 0.65}, "Al": {"Vzz_1e21_V_per_m2": 4.42, "asymmetry": 0.74, "Vzz_axis": "along c", "isotope": "27Al", "quadrupole_coupling_size_MHz": 15.7, "highest_NQR_line_MHz": 4.33}}}, "ground_state": {"method": "r²SCAN", "program": "dft", "energy_above_hull_meV_per_atom": 79, "magnetic_order": "none"}, "notes_on_the_results": {"notes": ["By Löwdin's projections, Al's p orbital along the axis of Vzz holds 0.75 electrons, and the two across it 0.86 each on average. These counts move charge from anions to cations, so they compare only between sites with like neighbours, and to about 0.03 electron. In our tests an imbalance of under 0.2 electron followed the gradient poorly.", "At Hf and Rh, a coarser mesh of k-points may change the gradient by up to a quarter, or by 0.04 × 10²¹ V/m² where it is small."]}, "run_times": {"this_property": ["r²SCAN single point with electric field gradients (5 atoms, 4,800 k-points): 18 s on 16 vCPUs (AMD EPYC).", "r²SCAN single point with electric field gradients (5 atoms, 2,025 k-points): 25 s on 4 vCPUs (AMD EPYC).", "r²SCAN single point (5 atoms, 1,152 k-points): 26 s on 4 vCPUs (AMD EPYC).", "Together these used 8.2 vCPU-minutes."]}}